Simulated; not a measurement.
{"formula": "Er5Au2Bi", "space_group": "I4/mcm", "property": "orbital make-up of the electronic states", "method": {"name": "r²SCAN, with Löwdin's projections of the states", "program": "our DFT code", "known_error": "In our tests on 61 crystals, our DFT code and VASP agreed within 0.05 eV on a centre and 1 point on a share nine times in ten, but another choice of orbitals often changes a share by 10 to 60% of itself, and typically moves a centre by 0.1 eV, or by 0.3 for an early metal's d and 0.7 for a metal's p."}, "notes": ["Our DFT code projects the states on free atoms' orbitals, made orthogonal by Löwdin's method, and our own script averages over energy, so counts and shares are approximate.", "A shell's centre is the mean energy of the middle 80% of its filled states, over all its element's atoms, and its marks are the means around their 10% and 90% points. Its count includes its share of the bonds, so a formally empty shell has one too.", "Energies are from the Fermi level, and states are counted down to −12 eV, or −17 for Er 5d, Bi 6s and Bi 6p. A shell may have gaps between its marks, so its centre is a mean and needn't be a level. Weight in a distant band can pull a mark far out, and the centre too.", "Densities of states are of both spins, and are converged to about 5%, except beside narrow peaks and in dips. Those at the Fermi level are averaged over about 0.1 eV, so beside a steep edge they take in its tail.", "The rest of the states lies in shells that aren't named, such as most elements' outer s, or in no orbital, as between the atoms. Most metals' empty p shells aren't projected on, so their neighbours' counts and shares take in part of that weight.", "The d shell of Er is wide enough to take in part of the neighbours' states, so its weight in the filled states and at the Fermi level can be too high.", "These states are calculated without spin–orbit coupling, which would split Au 5d and Bi 6p.", "The remaining notes are on the crystal's structure and ground state.", "Er is calculated as trivalent, with its 4f electrons held in the core, so their moment and levels are left out. Its PAW file is pslibrary's, regenerated with an added f projector that was set by agreement with VASP.", "The ground state's values with spin–orbit coupling are our DFT code's without it, plus the changes that VASP finds in r²SCAN, since our DFT code can't add it with our PAW files that hold 4f electrons in the core."], "structure": {"cell": {"a": 8.022, "c": 12.921}, "sites": [["Er", "4c", 0, 0, 0], ["Er", "16l", 0.154, 0.654, 0.1395], ["Au", "8h", 0.3615, 0.8615, 0], ["Bi", "4a", 0, 0, 0.25]], "relaxed_in": "r²SCAN", "starting_structure": "a calculated one from the Materials Project"}, "values": {"filled_shells": {"Er 5d": {"electrons_per_atom": 2.1, "centre_eV": -1.93, "lower_mark_eV": -5.5, "upper_mark_eV": -0.2}, "Au 5d": {"electrons_per_atom": 9.5, "centre_eV": -5.26, "lower_mark_eV": -5.7, "upper_mark_eV": -4.7}, "Bi 6s": {"electrons_per_atom": 1.6, "centre_eV": -11.38, "lower_mark_eV": -11.5, "upper_mark_eV": -9.8}, "Bi 6p": {"electrons_per_atom": 3.8, "centre_eV": -2.98, "lower_mark_eV": -4.4, "upper_mark_eV": -1.2}}, "states_at_the_fermi_level_per_eV_per_atom": 0.78, "mean_states_per_eV_per_atom_in_ranges_from_the_fermi_level": {"−1.5 to 0 eV": 0.71, "−0.3 to 0 eV": 0.93, "0 to 0.3 eV": 0.51, "0 to 1.5 eV": 0.88}, "shares_at_the_fermi_level_percent": {"Er 5d": 74, "Bi 6p": 3, "Au 5d": 2, "the rest": 21}, "states_at_the_fermi_level_per_eV_per_atom_of_its_element": {"Er 5d": 0.93, "Au 5d": 0.075, "Bi 6s": 0.014, "Bi 6p": 0.18}}, "ground_state": {"method": "r²SCAN", "program": "our DFT code", "energy_above_hull_meV_per_atom": 12, "magnetic_order_without_4f_moments": "none"}, "notes_on_the_results": {"notes": ["Within 1.5 eV of the Fermi level the density of states, per eV and atom and averaged over about 0.1 eV, is highest (1.45) at +1.05 eV. Within 1.5 eV of the Fermi level it is lowest (0.31) at +0.35 eV."]}, "run_times": {"this_property": ["Our DFT code, r²SCAN single point with density of states (16 atoms, 6×6×6 k-mesh, 10×10×10 k-mesh for the density of states): 53 s on 16 vCPUs (AMD EPYC)."]}}